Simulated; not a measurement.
{"material": "amorphous SiO₂/largely crystalline HfO₂ with an oxide layer of 50% Ge and 50% In", "family": "dipole layers between amorphous silica and largely crystalline hafnia", "design": {"dopant": "In", "codopant": "Ge", "share": 50}, "added_cations_1e14_per_cm2": {"Ge": 3.63, "In": 3.63}, "method": "Learned potentials made this structure. NEP89 quenched the two films, and PET-MAD relaxed them, and then, with every mass set to 25 u, melted the middle of the stack at 5000 K, held it at 3200 K for 4.5 ps, cooled it to 1400 K in 9 ps and then to 100 K, and relaxed it. r²SCAN at 500 eV (PAW, Γ point, dipole correction) then relaxed it for up to 12 steps, towards 0.12 eV/Å. Atoms tagged 0 stayed where the potentials put them, and those tagged 2 moved as one body. The undoped stacks' and crystalline oxides' values were calculated beforehand in the DFT code, with the same PAW files. A threshold shift is the vacuum step of a blank, which is the same stack with a layer of HfO₂, less this stack's.", "check_against_measurements": "This method missed its check: for six elements, differences between mean shifts were 0.32 V off, where 0.25 was allowed and predicting no change gives 0.44. That supports a large change's direction, and not its size. The other quantities are unchecked. No measured shift was compared for Ge. No measured shift was compared for In.", "limits": "There is no silicon channel, gate metal or fixed charge, and the layer was put at the interface by hand. The potentials have no explicit long-range electrostatics. PET-MAD's energies favour large dipoles more than r²SCAN's do, so it probably exaggerates differences between layers. The slab's free faces can set its gap. The melt's height is fixed by an assumed volume for each oxide, which the added thickness mostly repeats.", "note": "This is one small glass. Its step scatters from glass to glass by 0.6 to 1.2 V, depending on the layer, so only the mean of many is a prediction. A state's shares are as the DFT code divides it among the atoms, and another division would give other shares.", "zero_of_the_shifts": "The blank only adds HfO₂ to HfO₂, which should shift nothing, yet its vacuum step lies 0.26 ± 0.05 V from that of the stack with no layer, for an unknown cause. So the zero of these shifts is unsure by about that much, and those from the blank were mostly more negative than the measured ones. This layer's mean shift is negative from the blank and positive from the stack with no layer, so the calculation doesn't show which way it moves a threshold.", "threshold_shift_of_all_cells_V": {"mean": -0.031, "standard_error": 0.067, "cells": 126, "mean_from_the_stack_with_no_layer": 0.234}, "r2SCAN": {"vacuum_step_hafnia_less_silica_eV": -0.633, "slab_gap_eV": 2.017, "highest_filled_state_shares": {"Si": 0.0, "O": 0.93, "Hf": 0.07, "Ge": 0.0, "In": 0.0}, "lowest_empty_state_shares": {"Si": 0.02, "O": 0.51, "Hf": 0.06, "Ge": 0.04, "In": 0.36}, "threshold_shift_V": -1.145, "largest_force_left_eV_per_angstrom": 0.109, "dopants": {"Ge": {"effective_coordination_number": 4.17, "oxygen_bond_angstrom": 1.783, "share_of_its_oxygens_on_Si": 0.19, "share_of_its_oxygens_on_Hf": 0.62}, "In": {"effective_coordination_number": 4.58, "oxygen_bond_angstrom": 2.132, "share_of_its_oxygens_on_Si": 0.33, "share_of_its_oxygens_on_Hf": 0.53}}, "Si_O_Si_bridges": 43, "oxygens_on_one_Si": 10, "O_O_bonds": 0}, "structure_from_the_learned_potentials": {"cell_angstrom": [10.5, 10.5, 29.0], "elements": "Si O O Si O O O O O O O O O O Si O O O O Si O Si O Si O O O Si O O Si O Si Si O O O O O Si O O Si Si Si Si Si O O O O O O Si Si O O O Si Si Si Si O O O O O O Si Si O O O O O Hf O O Hf Hf O O O Hf Hf O Hf O Hf O O Hf O O O O O O O O O O Hf Hf O Hf O Hf Hf Hf O O Hf O O O O O O O O Hf O O O O O O Hf O O Hf O Hf Hf O Hf O Hf Hf Hf O O O O O O Ge Ge O O In O O In O O In O O O O O In Ge Ge", "tags": "0110000011001011011111110101001001100110111010111110011011000011000001101222211212122212221112222212212111211111211122111211212112221111222121221111111111111111111111", "positions_angstrom": [[5.218, 5.362, 7.925], [1.288, 5.997, 11.297], [8.477, 3.72, 9.377], [4.324, 3.213, 6.036], [1.137, 1.319, 5.852], [6.629, 0.207, 6.055], [0.399, 10.289, 8.006], [4.559, 6.758, 7.366], [2.65, 3.826, 10.246], [4.503, 2.212, 11.86], [2.836, 3.386, 5.394], [2.194, 7.564, 6.582], [0.709, 8.205, 9.987], [7.838, 1.337, 8.172], [1.47, 3.217, 9.283], [9.405, 6.228, 10.083], [4.456, 1.588, 6.165], [8.976, 9.383, 9.519], [6.386, 7.028, 11.352], [0.416, 1.546, 11.542], [5.548, 5.434, 9.467], [4.369, 9.88, 9.386], [3.416, 0.362, 10.275], [5.966, 2.858, 11.669], [0.028, 6.51, 5.434], [1.904, 1.528, 12.142], [10.154, 7.907, 7.587], [0.083, 7.018, 10.97], [5.563, 3.87, 5.16], [4.366, 4.037, 7.459], [3.407, 1.042, 11.744], [4.326, 9.26, 6.214], [7.028, 4.199, 5.862], [9.499, 4.954, 9.063], [9.996, 7.674, 12.312], [3.38, 8.829, 8.578], [7.637, 2.713, 6.07], [5.433, 9.269, 10.463], [4.717, 5.374, 17.856], [1.472, 2.885, 6.131], [3.873, 5.976, 11.341], [7.724, 9.433, 11.817], [6.239, 8.604, 11.73], [0.607, 7.782, 6.264], [2.559, 5.012, 11.419], [0.201, 0.11, 6.385], [8.763, 10.231, 10.853], [5.952, 4.461, 11.872], [10.171, 0.008, 11.757], [10.005, 2.579, 12.373], [5.621, 8.697, 13.172], [1.792, 2.91, 7.722], [9.182, 0.542, 6.074], [5.446, 5.754, 11.039], [7.775, 2.268, 9.477], [9.522, 5.233, 7.483], [6.315, 2.519, 10.111], [0.68, 1.951, 9.989], [10.381, 8.952, 8.819], [7.81, 1.194, 6.57], [5.103, 0.162, 6.607], [3.623, 8.076, 7.153], [0.471, 4.438, 9.324], [8.449, 1.27, 10.568], [5.194, 0.178, 8.214], [0.514, 9.245, 5.55], [6.644, 5.122, 7.157], [0.252, 3.848, 5.658], [9.777, 5.136, 5.896], [4.929, 5.664, 16.241], [2.524, 4.295, 12.855], [8.309, 4.967, 5.174], [10.109, 4.331, 20.184], [5.434, 8.443, 22.015], [5.435, 5.724, 21.831], [1.938, 6.979, 23.412], [1.936, 5.725, 21.831], [3.857, 9.762, 15.547], [2.076, 6.562, 19.633], [5.432, 1.723, 23.404], [8.707, 4.832, 18.072], [3.682, 0.43, 23.768], [3.509, 5.656, 15.427], [7.183, 9.561, 22.301], [0.184, 4.316, 22.318], [1.932, 3.198, 22.022], [9.035, 2.997, 19.166], [7.181, 2.871, 23.838], [8.931, 1.723, 23.406], [8.934, 3.202, 22.025], [5.051, 2.148, 18.334], [2.734, 3.971, 14.767], [4.131, 6.98, 19.992], [7.183, 8.125, 23.834], [1.928, 0.475, 21.817], [8.938, 5.73, 21.837], [8.931, 0.476, 21.818], [1.936, 8.445, 22.014], [2.815, 7.844, 17.99], [0.182, 2.87, 23.84], [5.432, 0.472, 21.816], [8.041, 8.722, 15.055], [3.684, 4.313, 22.311], [1.703, 0.443, 19.715], [2.151, 2.248, 18.903], [9.457, 4.343, 16.148], [3.686, 8.127, 23.833], [1.383, 2.022, 16.93], [3.517, 3.657, 18.546], [8.882, 6.124, 19.619], [7.132, 9.691, 20.231], [4.226, 2.246, 14.629], [5.435, 6.977, 23.413], [2.033, 5.001, 18.583], [5.503, 9.655, 18.128], [4.197, 4.415, 20.247], [7.181, 0.429, 23.773], [3.687, 5.682, 23.785], [7.792, 2.561, 16.557], [8.828, 8.117, 18.517], [3.649, 10.273, 20.067], [3.685, 9.562, 22.297], [6.579, 6.866, 19.239], [10.228, 1.407, 19.553], [7.185, 5.682, 23.791], [3.656, 0.009, 12.971], [8.935, 8.448, 22.023], [5.45, 7.263, 16.332], [8.906, 10.257, 19.429], [5.434, 3.198, 22.019], [0.192, 5.683, 23.794], [1.931, 1.723, 23.405], [9.594, 6.313, 16.083], [5.64, 0.531, 19.564], [9.231, 8.147, 16.58], [0.243, 9.593, 20.187], [0.186, 9.564, 22.299], [0.179, 0.429, 23.774], [8.937, 6.98, 23.419], [4.92, 7.824, 18.327], [7.184, 4.316, 22.316], [8.664, 3.92, 14.375], [3.682, 2.871, 23.834], [0.189, 8.126, 23.833], [5.852, 4.503, 15.658], [3.104, 3.098, 16.643], [6.417, 0.504, 15.699], [8.103, 0.9, 16.074], [8.631, 2.485, 13.46], [1.506, 0.098, 17.686], [0.889, 3.807, 15.473], [2.1, 9.054, 16.472], [7.596, 1.479, 19.317], [7.054, 2.237, 12.719], [5.892, 9.026, 15.128], [7.119, 4.574, 20.213], [10.132, 2.798, 17.402], [9.601, 9.143, 13.642], [0.189, 6.901, 19.756], [0.31, 8.835, 15.443], [8.96, 0.96, 14.449], [8.918, 10.365, 17.225], [1.796, 1.043, 15.153], [5.653, 2.525, 16.297], [3.403, 0.682, 14.567], [5.573, 5.616, 20.018]]}, "structure_after_r2SCAN": {"cell_angstrom": [10.5, 10.5, 29.0], "elements": "Si O O Si O O O O O O O O O O Si O O O O Si O Si O Si O O O Si O O Si O Si Si O O O O O Si O O Si Si Si Si Si O O O O O O Si Si O O O Si Si Si Si O O O O O O Si Si O O O O O Hf O O Hf Hf O O O Hf Hf O Hf O Hf O O Hf O O O O O O O O O O Hf Hf O Hf O Hf Hf Hf O O Hf O O O O O O O O Hf O O O O O O Hf O O Hf O Hf Hf O Hf O Hf Hf Hf O O O O O O Ge Ge O O In O O In O O In O O O O O In Ge Ge", "tags": "0110000011001011011111110101001001100110111010111110011011000011000001101222211212122212221112222212212111211111211122111211212112221111222121221111111111111111111111", "positions_angstrom": [[5.218, 5.362, 7.925], [1.277, 6.008, 11.281], [8.447, 3.728, 9.371], [4.324, 3.213, 6.036], [1.137, 1.319, 5.852], [6.629, 0.207, 6.055], [0.399, 10.289, 8.006], [4.559, 6.758, 7.366], [2.645, 3.847, 10.212], [4.463, 2.199, 11.829], [2.836, 3.386, 5.394], [2.194, 7.564, 6.582], [0.705, 8.21, 9.983], [7.838, 1.337, 8.172], [1.461, 3.217, 9.277], [9.396, 6.233, 10.064], [4.456, 1.588, 6.165], [8.963, 9.372, 9.491], [6.369, 7.015, 11.331], [0.395, 1.522, 11.506], [5.533, 5.419, 9.465], [4.36, 9.884, 9.376], [3.395, 0.38, 10.222], [5.928, 2.834, 11.646], [0.028, 6.51, 5.434], [1.88, 1.525, 12.112], [10.154, 7.907, 7.587], [0.067, 7.02, 10.959], [5.563, 3.87, 5.16], [4.366, 4.037, 7.459], [3.373, 1.025, 11.703], [4.326, 9.26, 6.214], [7.028, 4.199, 5.862], [9.483, 4.951, 9.061], [9.95, 7.678, 12.279], [3.38, 8.829, 8.578], [7.637, 2.713, 6.07], [5.411, 9.26, 10.444], [4.664, 5.213, 17.762], [1.472, 2.885, 6.131], [3.86, 5.971, 11.336], [7.699, 9.422, 11.776], [6.218, 8.592, 11.705], [0.607, 7.782, 6.264], [2.54, 5.013, 11.402], [0.201, 0.11, 6.385], [8.744, 10.223, 10.824], [5.93, 4.436, 11.858], [10.16, -0.01, 11.7], [9.963, 2.54, 12.33], [5.602, 8.692, 13.142], [1.792, 2.91, 7.722], [9.182, 0.542, 6.074], [5.429, 5.739, 11.038], [7.756, 2.271, 9.472], [9.522, 5.233, 7.483], [6.288, 2.51, 10.086], [0.673, 1.943, 9.959], [10.381, 8.952, 8.819], [7.81, 1.194, 6.57], [5.103, 0.162, 6.607], [3.623, 8.076, 7.153], [0.448, 4.424, 9.325], [8.434, 1.263, 10.546], [5.194, 0.178, 8.214], [0.514, 9.245, 5.55], [6.644, 5.122, 7.157], [0.252, 3.848, 5.658], [9.777, 5.136, 5.896], [4.872, 5.51, 16.15], [2.481, 4.261, 12.808], [8.309, 4.967, 5.174], [10.034, 4.175, 20.101], [5.368, 8.287, 21.928], [5.369, 5.568, 21.744], [1.872, 6.823, 23.325], [1.87, 5.569, 21.744], [3.804, 9.618, 15.454], [2.002, 6.403, 19.561], [5.366, 1.567, 23.317], [8.64, 4.681, 17.993], [3.616, 0.274, 23.682], [3.443, 5.497, 15.358], [7.117, 9.405, 22.214], [0.118, 4.16, 22.231], [1.866, 3.042, 21.935], [8.963, 2.842, 19.092], [7.115, 2.715, 23.751], [8.865, 1.568, 23.32], [8.868, 3.046, 21.938], [4.987, 1.978, 18.248], [2.67, 3.814, 14.703], [4.069, 6.796, 19.914], [7.117, 7.969, 23.748], [1.862, 0.319, 21.73], [8.872, 5.574, 21.75], [8.865, 0.32, 21.731], [1.87, 8.29, 21.927], [2.76, 7.677, 17.912], [0.116, 2.714, 23.753], [5.366, 0.317, 21.73], [7.984, 8.571, 15.004], [3.618, 4.157, 22.224], [1.644, 0.288, 19.638], [2.09, 2.088, 18.825], [9.424, 4.202, 16.092], [3.62, 7.971, 23.746], [1.316, 1.862, 16.865], [3.45, 3.5, 18.466], [8.813, 5.967, 19.538], [7.063, 9.533, 20.135], [4.182, 2.105, 14.567], [5.369, 6.821, 23.326], [1.974, 4.85, 18.502], [5.441, 9.476, 18.024], [4.143, 4.235, 20.16], [7.115, 0.273, 23.686], [3.621, 5.526, 23.699], [7.747, 2.442, 16.449], [8.771, 7.961, 18.422], [3.59, 10.091, 19.982], [3.619, 9.406, 22.21], [6.524, 6.705, 19.182], [10.165, 1.255, 19.469], [7.119, 5.526, 23.704], [3.605, -0.067, 12.874], [8.869, 8.292, 21.936], [5.392, 7.106, 16.246], [8.845, 10.106, 19.351], [5.368, 3.042, 21.932], [0.126, 5.527, 23.707], [1.865, 1.567, 23.318], [9.598, 6.17, 16.027], [5.573, 0.353, 19.465], [9.198, 7.997, 16.5], [0.187, 9.439, 20.095], [0.12, 9.408, 22.212], [0.113, 0.273, 23.687], [8.871, 6.824, 23.332], [4.858, 7.642, 18.251], [7.118, 4.16, 22.229], [8.622, 3.836, 14.306], [3.616, 2.715, 23.748], [0.123, 7.97, 23.746], [5.8, 4.36, 15.56], [3.029, 2.94, 16.573], [6.378, 0.377, 15.643], [8.059, 0.776, 16.009], [8.588, 2.398, 13.408], [1.455, -0.066, 17.612], [0.828, 3.637, 15.394], [2.068, 8.898, 16.401], [7.528, 1.311, 19.203], [7.006, 2.17, 12.675], [5.849, 8.899, 15.122], [7.047, 4.4, 20.124], [10.075, 2.653, 17.335], [9.54, 9.116, 13.632], [0.121, 6.737, 19.682], [0.274, 8.71, 15.379], [8.901, 0.832, 14.357], [8.884, 10.233, 17.137], [1.745, 0.909, 15.068], [5.605, 2.392, 16.227], [3.354, 0.547, 14.495], [5.508, 5.45, 19.943]]}, "run_times": ["melt and quench of 2 cells with the learned potential PET-MAD, 64 runs (166 atoms): 2,093 to 8,731 s each on 4 vCPUs (AMD EPYC, Intel Xeon).", "r²SCAN relaxation, 128 runs (166 atoms): 123 to 1,197 s each on 16 vCPUs (AMD EPYC, Intel Xeon).", "HSE06 single point, 4 runs (166 atoms): 577 to 977 s each on 16 vCPUs (AMD EPYC, Intel Xeon)."]}